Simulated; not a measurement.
{"fragment": "AlH3(N(CH3)3)", "formula": "AlC3H12N", "covered_by": "Al*, 24 in the cell, or 17.1 a nm²", "face": "Al₃Ti(110)", "about": "Part of a network of reactions for the thermal atomic layer deposition of Al3Ti on itself. The slab was cut from the crystal at rev-vdW-DF2's lattice (a = 3.833, c = 8.610 Å), and is 8.1 Å thick, with its lowest 57% of atoms held and Al outermost. In rev-vdW-DF2 it had the lowest surface energy of 23 endings of 9 low-index faces that aren't polar, each in its smallest cell, at chemical potentials midway between those of the film's equilibria with its two neighbouring solids. In rev-vdW-DF2's tests of this slab with Cl, CO and an adatom, a finer k-mesh than the energies' moved an energy of adsorption by up to 0.03 eV (1.9%), a wider cell (where the site was the same) by 0.007 eV (0.5%), and more held layers by 0.07 eV (4.5%), where the percentages are of those energies' mean size.", "method": "Plane-wave PAW DFT in our DFT code. rev-vdW-DF2 made the structures and vibrations, from starts that learned potentials proposed, and r²SCAN+rVV10, optB88-vdW and RPBE are single points on those structures. optB88-vdW is close kin to rev-vdW-DF2, so their agreement shows little. RPBE has no dispersion, so it binds large fragments too weakly, to the slab and to each other. A star marks what is adsorbed. Energies are electronic, with no zero-point energy unless they say so. PET-MAD ran with D3 dispersion. The slab is Al66Ti18, with its lowest 48 atoms held, in a cell of 1.40 nm² by 30 Å, with a dipole correction. Its k-mesh is 2×2 shifted for structures and 3×3 shifted for energies, which are extrapolated from a Gaussian smearing of 0.2 eV. Each energy had a search for lower electronic states. rev-vdW-DF2's also tested for a magnet, and the other methods have spin only where it found one. In a bond or a structure the slab's atoms are marked (s) and the layer's (l), and z is from the slab's highest atom under the layer alone. Atoms count as bonded within 1.22 times the sum of their covalent radii plus 0.1 Å, and hollows of different stacking aren't told apart. Wavenumbers are with the slab held still, so by the reduced mass the stretch of a bond to one of its atoms is too low, by up to about half where that atom is much the lighter. The layer is held still too, so the stretch of a heavy atom's bond to one of its light atoms can be several times too low. The layer serves as the surface. Its atoms stay near their places in the lowest arrangement found in which all touch the slab, and none of the slab's moves by over about 1.8 Å. Each energy is taken against that layer alone. Whatever the equation names is added to the whole layer. Whether such a layer would form, or last at a process's temperature, isn't tested here.", "the_layer_alone_in_rev-vdW-DF2": {"copies_by_their_bonds": {"Al to 1 Al": 12, "Al to 5 Al": 6, "Al to 4 Al and 1 Ti": 6}, "contacts_of_bonding_length_between_copies": {"Al–Al": 72}}, "known_errors": ["Against 9 binding energies of H, O and small molecules on Ru, Rh and Ir, derived from measurements, the mean absolute error was 0.33 eV (29% of the mean size) in rev-vdW-DF2, 0.49 (43%) in r²SCAN+rVV10, 0.33 (29%) in optB88-vdW and 0.29 (25%) in RPBE. In rev-vdW-DF2, all of them were too strong. RPBE's error is mostly that of NH₃ and two alkanes, which it binds too weakly or not at all. In rev-vdW-DF2, 7 differences between them of over 0.2 eV (0.61 on average) were 25% off, and 100% had the right sign. So rev-vdW-DF2 missed our pass mark (0.2 eV and 25%, with differences under 50% off and 85% right in sign). Trends between faces are barely tested. No measured case had a halogen, a precursor or a large ligand, or was on Mo or a compound.", "In all 26 whole reactions that were checked against tabulated enthalpies (of metal halides, carbonyls and RuO₄), all four methods put the way from the gaseous precursor to the film too far uphill, by a mean 1.6 to 1.9 eV a molecule (47% to 57% of the mean size). Their spread doesn't show this error, and how it's shared among the steps is unknown.", "That check is of clean faces. Among spectators only two values were checked, water's binding among O on Ru and CO's barrier to burning among O on Rh (with 0.44 of a layer, against the measured 0.5), and the mean absolute error was 0.18 eV (20% of the mean size) in rev-vdW-DF2, 0.33 (37%) in r²SCAN+rVV10, 0.18 (21%) in optB88-vdW and 0.27 (30%) in RPBE. These are too few for a pass.", "A lower arrangement may exist. A fragment that is no step's reactant has seldom had such a start.", "Of 161 random states and tops on covered faces, a search twice as long from another seed found one lower by over 0.1 eV for 29 (18%), by 1.12 eV at most, and only a higher one for 25. It found one for 1 of the 2 that had none.", "In 14 random cases with no spin in the narrower cells, VASP's r²SCAN+rVV10 gave the saddles' heights over their two ends within 0.008 eV of this program's on average (1.0% of their mean size), and 0.04 eV at worst."], "search": "The learned potential PET-MAD relaxed 112 starts, and then 96 changes to the lowest. The starts brought the free molecule down onto the layer, and as that could bond its centre to the surface, 72 more were docked. Another learned potential relaxed the lowest again, with more starts. DFT relaxed 4 of the proposed structures.", "reaction": "AlH3(N(CH3)3)(g) → AlH3(N(CH3)3)*", "its_energy_eV": {"covered": {"rev-vdW-DF2": -0.91, "r²SCAN+rVV10": -1.15, "optB88-vdW": -0.86, "RPBE": -0.16, "range": "0.99 eV, 129% of their mean size (0.29 eV without RPBE)", "signs": "agree"}, "clean": {"rev-vdW-DF2": -1.46, "r²SCAN+rVV10": -1.67, "optB88-vdW": -1.39, "RPBE": -0.62}}, "rise_from_the_clean_face_eV": {"rev-vdW-DF2": 0.54, "r²SCAN+rVV10": 0.52, "optB88-vdW": 0.52, "RPBE": 0.47, "range": "0.07 eV, 14% of their mean size (0.02 eV without RPBE)", "signs": "agree"}, "in_rev-vdW-DF2": {"bonded": "Al to 5 Al; H to 1 Al (×3)", "bonded_on_the_clean_face": "Al to 4 Al and 1 Ti; H to 1 Al (×3)", "bonds_to_the_slab_Å": {"Al1–Al(l)": [2.71, 2.78, 2.83, 2.95, 3.0], "H15–Al(l)": [1.74], "H16–Al(l)": [1.76], "H17–Al(l)": [1.77]}, "own_bonds_Å": {"Al1–N6": 2.09, "C2–N6": 1.48, "N6–C7": 1.49, "N6–C11": 1.49, "Al1–H15": 1.79, "Al1–H16": 1.78, "Al1–H17": 1.76}, "bader_charge_e": -0.9, "bader_charges_e": {"Al1": 1.61, "C2": 0.29, "N6": -1.12, "C7": 0.28, "C11": 0.28}, "work_function_eV": {"the_layer_alone": 4.32, "with_it": 3.08}, "wavenumbers_cm-1": "52 57 67 110 149 165 237 238 271 294 298 313 414 416 460 490 583 736 798 976 982 1010 1034 1050 1079 1081 1112 1149 1210 1224 1227 1294 1387 1389 1411 1422 1430 1433 1434 1447 1454 1462 2924 2925 2930 3002 3006 3011 3041 3043 3048", "structure_Å": "Al1 0.00 0.00 4.22; C2 -0.21 -0.61 7.07; H3 -1.29 -0.49 6.93; H4 0.08 -1.62 6.77; H5 0.05 -0.45 8.13; N6 0.50 0.38 6.21; C7 1.97 0.23 6.40; H8 2.28 -0.79 6.13; H9 2.23 0.42 7.45; H10 2.49 0.94 5.75; C11 0.11 1.76 6.60; H12 -0.97 1.87 6.50; H13 0.61 2.47 5.94; H14 0.42 1.95 7.65; H15 1.19 -1.33 4.29; H16 -1.43 1.05 4.43; H17 -1.15 -1.33 4.39; Al(l) -0.05 -0.16 1.39; Al(l) 1.34 1.89 2.81; Al(l) -1.46 -2.19 2.87; Al(l) -1.52 1.92 2.91; Al(l) 1.45 -2.23 2.82"}, "run_times": ["a search for a fragment's layers with the learned potential PET-MAD (114 atoms): 1,811 s on 16 vCPUs (AMD EPYC).", "anneals by molecular dynamics, and relaxations with a learned potential, and not DFT (108 atoms): 63 s on one shared H100.", "relaxations with a learned potential, and not DFT, 2 runs (108 to 125 atoms): 2 to 11 s each on one shared H100.", "rev-vdW-DF2 relaxation of a slab in our DFT code, 8 runs (108 to 125 atoms): 74 to 522 s each on 16 vCPUs (AMD EPYC, Intel Xeon).", "rev-vdW-DF2 single point on a slab in our DFT code, with a search for lower electronic states, 4 runs (108 to 125 atoms): 25 to 989 s each on 16 vCPUs (AMD EPYC, Intel Xeon).", "a search for a fragment's poses with the learned potential PET-MAD (125 atoms): 1,178 s on 16 vCPUs (Intel Xeon).", "r²SCAN+rVV10 single point on a slab in our DFT code, with a search for lower electronic states, 2 runs (108 to 125 atoms): 122 to 316 s each on 16 vCPUs (AMD EPYC, Intel Xeon).", "optB88-vdW single point on a slab in our DFT code, with a search for lower electronic states, 2 runs (108 to 125 atoms): 81 to 106 s each on 16 vCPUs (Intel Xeon).", "RPBE single point on a slab in our DFT code, with a search for lower electronic states, 2 runs (108 to 125 atoms): 38 to 51 s each on 16 vCPUs (AMD EPYC, Intel Xeon).", "rev-vdW-DF2 force constants of an adsorbate by finite differences in our DFT code, 3 runs (125 atoms): 444 to 1,696 s each on 16 vCPUs (AMD EPYC, Intel Xeon)."]}